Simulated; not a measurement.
{"formula": "Sc2Mg2Hf", "space_group": "I4/mmm", "property": "orbital make-up of the electronic states", "method": {"name": "r²SCAN, with Löwdin's projections of the states", "program": "our DFT code", "known_error": "In our tests on 61 crystals, our DFT code and VASP agreed within 0.05 eV on a centre and 1 point on a share nine times in ten, but another choice of orbitals often changes a share by 10 to 60% of itself, and typically moves a centre by 0.1 eV, or by 0.3 for an early metal's d and 0.7 for a metal's p."}, "notes": ["Our DFT code projects the states on free atoms' orbitals, made orthogonal by Löwdin's method, and our own script averages over energy, so counts and shares are approximate.", "A shell's centre is the mean energy of the middle 80% of its filled states, over all its element's atoms, and its marks are the means around their 10% and 90% points. Its count includes its share of the bonds, so a formally empty shell has one too.", "Energies are from the Fermi level, and states are counted down to −17 eV. A shell may have gaps between its marks, so its centre is a mean and needn't be a level. Weight in a distant band can pull a mark far out, and the centre too.", "Densities of states are of both spins, and are converged to about 5%, except beside narrow peaks and in dips. Those at the Fermi level are averaged over about 0.1 eV, so beside a steep edge they take in its tail.", "The rest of the states lies in shells that aren't named, such as most elements' outer s, or in no orbital, as between the atoms. Most metals' empty p shells aren't projected on, so their neighbours' counts and shares take in part of that weight.", "The d shell of Sc is wide enough to take in part of the neighbours' states, so its weight in the filled states and at the Fermi level can be too high.", "These states are calculated without spin–orbit coupling, which would split Hf 5d."], "values": {"filled_shells": {"Sc 3d": {"electrons_per_atom": 1.9, "centre_eV": -1.09, "lower_mark_eV": -2.5, "upper_mark_eV": -0.2}, "Hf 5d": {"electrons_per_atom": 3.2, "centre_eV": -1.18, "lower_mark_eV": -2.5, "upper_mark_eV": -0.4}}, "states_at_the_fermi_level_per_eV_per_atom": 0.73, "mean_states_per_eV_per_atom_in_ranges_from_the_fermi_level": {"−1.5 to 0 eV": 0.91, "−0.3 to 0 eV": 0.7, "0 to 0.3 eV": 0.82, "0 to 1.5 eV": 0.94}, "shares_at_the_fermi_level_percent": {"Sc 3d": 55, "Hf 5d": 23, "the rest": 22}, "states_at_the_fermi_level_per_eV_per_atom_of_its_element": {"Sc 3d": 1.01, "Hf 5d": 0.84}}, "structure": {"cell": {"a": 3.239, "c": 22.07}, "sites": [["Sc", "4e", 0, 0, 0.4017], ["Mg", "4e", 0, 0, 0.2027], ["Hf", "2a", 0, 0, 0]], "relaxed_in": "r²SCAN", "starting_structure": "a calculated one from the Alexandria database"}, "ground_state": {"method": "r²SCAN", "program": "our DFT code", "energy_above_hull_meV_per_atom": 0, "magnetic_order": "none"}, "notes_on_the_results": {"notes": ["Within 1.5 eV of the Fermi level the density of states, per eV and atom and averaged over about 0.1 eV, is highest (1.49) at −0.80 eV. It stays above half of that from −1.28 to −0.33 eV. Within 1.5 eV of the Fermi level it is lowest (0.61) at −1.45 eV."]}, "run_times": {"this_property": ["Our DFT code, r²SCAN single point with density of states (5 atoms, 11×11×11 k-mesh, 20×20×20 k-mesh for the density of states): 19 s on 16 vCPUs (AMD EPYC)."]}}